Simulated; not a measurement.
{"formula": "Ca2Zn3Al5", "space_group": "Ibam", "property": "orbital make-up of the electronic states", "method": {"name": "r²SCAN, with Löwdin's projections of the states", "program": "our DFT code", "known_error": "In our tests on 61 crystals, our DFT code and VASP agreed within 0.05 eV on a centre and 1 point on a share nine times in ten, but another choice of orbitals often changes a share by 10 to 60% of itself, and typically moves a centre by 0.1 eV, or by 0.3 for an early metal's d and 0.7 for a metal's p."}, "notes": ["Our DFT code projects the states on free atoms' orbitals, made orthogonal by Löwdin's method, and our own script averages over energy, so counts and shares are approximate.", "A shell's centre is the mean energy of the middle 80% of its filled states, over all its element's atoms, and its marks are the means around their 10% and 90% points. Its count includes its share of the bonds, so a formally empty shell has one too.", "In our tests against measurement (in arXiv:1505.05245 and arXiv:2007.11150), r²SCAN put the d states of Zn and Cd 1.6 to 3.2 eV too high.", "Energies are from the Fermi level, and states are counted down to −17 eV. A shell may have gaps between its marks, so its centre is a mean and needn't be a level. Weight in a distant band can pull a mark far out, and the centre too.", "Densities of states are of both spins, and are converged to about 5%, except beside narrow peaks and in dips. Those at the Fermi level are averaged over about 0.1 eV, so beside a steep edge they take in its tail.", "The rest of the states lies in shells that aren't named, such as most elements' outer s, or in no orbital, as between the atoms. Most metals' empty p shells aren't projected on, so their neighbours' counts and shares take in part of that weight.", "The empty d shell of Ca is projected on for the shares, and not for the counts.", "The d shell of Ca is wide enough to take in part of the neighbours' states, so its weight at the Fermi level can be too high."], "values": {"filled_shells": {"Zn 3d": {"electrons_per_atom": 9.9, "centre_eV": -7.6, "lower_mark_eV": -7.8, "upper_mark_eV": -7.4}, "Al 3p": {"electrons_per_atom": 2.9, "centre_eV": -2.84, "lower_mark_eV": -7.0, "upper_mark_eV": -0.6}}, "states_at_the_fermi_level_per_eV_per_atom": 0.3, "mean_states_per_eV_per_atom_in_ranges_from_the_fermi_level": {"−1.5 to 0 eV": 0.42, "−0.3 to 0 eV": 0.33, "0 to 0.3 eV": 0.23, "0 to 1.5 eV": 0.25}, "shares_at_the_fermi_level_percent": {"Al 3p": 59, "Ca 3d": 21, "Zn 3d": 1, "the rest": 19}, "states_at_the_fermi_level_per_eV_per_atom_of_its_element": {"Ca 3d": 0.31, "Zn 3d": 0.011, "Al 3p": 0.36}}, "structure": {"cell": {"a": 11.343, "b": 11.718, "c": 5.854}, "sites": [["Ca", "8j", 0.2506, 0.127, 0], ["Zn", "4a", 0, 0, 0.25], ["Zn", "8j", 0.1406, 0.3767, 0], ["Al", "4b", 0.5, 0, 0.25], ["Al", "8g", 0, 0.2533, 0.25], ["Al", "8j", 0.1394, 0.8792, 0]], "relaxed_in": "r²SCAN", "starting_structure": "a calculated one from the Alexandria database"}, "ground_state": {"method": "r²SCAN", "program": "our DFT code", "energy_above_hull_meV_per_atom": 18, "magnetic_order": "none"}, "notes_on_the_results": {"notes": ["Within 1.5 eV of the Fermi level the density of states, per eV and atom and averaged over about 0.1 eV, is highest (0.52) at −1.25 eV. Within 1.5 eV of the Fermi level it is lowest (0.16) at +0.65 eV."]}, "run_times": {"this_property": ["Our DFT code, r²SCAN single point with density of states, 2 runs (20 atoms, 7×7×7 k-mesh, 13×13×13 k-mesh for the density of states): 67 to 91 s each on 16 vCPUs (AMD EPYC).", "Of these, the runs added for the analysis of the shells (methods run: r²SCAN) used 18 vCPU-minutes.", "Of these, the runs added for the analysis of the Fermi level (methods run: r²SCAN) used 24 vCPU-minutes.", "A calculation may also rest on runs that weren't added for it."]}}